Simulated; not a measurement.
{"formula": "Ca3Zr2NbN6", "space_group": "C2/m", "property": "relaxed structure and formation energy", "method": {"name": "r²SCAN", "program": "dft", "known_error": "On compounds other than oxides and halides in our tests, it missed measured formation enthalpies by 0.06 eV per atom and volumes by 1.6% on average. Its competing phases and elements may have used any of our builds. Put on one zero, their energies agreed within 0.13 meV per atom in nine of ten, but about one magnetic run in fifty ended in another state."}, "notes": ["A learned potential took the relaxation's first steps, and DFT finished it. No distortion of lower symmetry was looked for, except any that an order of spins or orbitals brings, so the crystal may be unstable against one.", "The hull is built from a list of measured and predicted phases of these elements, in the same method. Most of those were relaxed by a learned potential and then loosely by DFT, which in a few left the potential's cell as it was.", "In our tests the cohesive energies of 22 transition metals missed by 0.4 eV per atom on average, and a compound carries its elements' errors in proportion.", "The states at the Fermi level are averaged over about 0.1 eV.", "A label such as Ca1 counts that element's sites, in the structure's order.", "The formation energy is relative to fcc Ca, ω-Zr (lower in r²SCAN than its usual form), bcc Nb and N₂ molecules.", "Our list of phases has no other structure of this formula, so none was compared."], "values": {"formation_energy_eV_per_atom": -1.637, "energy_above_hull_meV_per_atom": 8, "cohesive_energy_eV_per_atom": 6.04, "band_gap_eV": 0.0, "states_at_fermi_level_per_eV_per_atom": 0.17, "unenhanced_sommerfeld_coefficient_mJ_per_K2_per_mol_of_atoms": 0.4, "density_g_per_cm3": 5.17, "volume_Å3_per_atom": 12.83, "magnetic_order": "none", "dimensions_of_bonding": 3, "is_polar": false, "nearest_neighbours_Å": {"Nb–N": 2.18, "Zr–N": 2.25, "Ca–N": 2.45}, "neighbours": {"Ca1": "6 N (4 at 2.45 and 2 at 2.51 Å) [CaN₆ octahedron, angles 81 to 99°]", "Ca2": "6 N (4 at 2.45 and 2 at 2.51 Å) [CaN₆ octahedron, angles 81 to 98°]", "Zr": "6 N at 2.25 Å, 3 Zr at 3.26 Å and 3 Nb at 3.26 Å [ZrN₆ octahedron, angles 84 to 95°]", "Nb": "6 N at 2.18 Å and 6 Zr at 3.26 Å [NbN₆ octahedron, angles 87 to 93°]", "N1": "1 Nb at 2.18 Å, 2 Zr at 2.25 Å and 3 Ca (2 at 2.45 and 1 at 2.51 Å)", "N2": "1 Nb at 2.18 Å, 2 Zr at 2.25 Å and 3 Ca (2 at 2.45 and 1 at 2.51 Å)"}, "shortest_distances_of_other_pairs_Å": {"Ca–Ca": 3.26, "Ca–Nb": 3.36, "Ca–Zr": 3.36}, "lowest_mixture_of_other_formulas": [{"formula": "CaZrN2", "space_group": "R-3m", "share_of_atoms": 0.583, "formation_energy_eV_per_atom": -1.767, "structure_is_from": "the Materials Project"}, {"formula": "Ca2NbN3", "space_group": "Cmc2_1", "share_of_atoms": 0.25, "formation_energy_eV_per_atom": -1.413, "structure_is_from": "our own calculations"}, {"formula": "CaZrNb2N4", "space_group": "Pnnm", "share_of_atoms": 0.167, "formation_energy_eV_per_atom": -1.562, "structure_is_from": "our own calculations"}], "energy_above_that_mixture_meV_per_atom": 8}, "structure": {"cell": {"a": 5.649, "b": 9.783, "c": 5.88, "beta": 108.7}, "sites": [["Ca", "2a", 0, 0, 0], ["Ca", "4g", 0, 0.3336, 0], ["Zr", "4h", 0, 0.1666, 0.5], ["Nb", "2d", 0, 0.5, 0.5], ["N", "4i", 0.2471, 0, 0.7138], ["N", "8j", 0.2333, 0.338, 0.714]], "relaxed_in": "r²SCAN", "before_relaxation": {"source": "a calculated one from the Alexandria database", "space_group": "C2/m", "cell": {"a": 5.687, "b": 9.847, "c": 5.919, "beta": 108.7}, "sites": [["Ca", "2a", 0, 0, 0], ["Ca", "4g", 0, 0.3337, 0], ["Zr", "4h", 0, 0.1667, 0.5], ["Nb", "2d", 0, 0.5, 0.5], ["N", "4i", 0.2474, 0, 0.7156], ["N", "8j", 0.2343, 0.3377, 0.7158]]}}, "notes_on_the_results": {"notes": ["Through its 6 N, each Ca shares edges with 6 Ca, 4 Zr and 2 Nb, and corners with 4 Zr and 2 Nb. Through its 6 N, Zr shares edges with 6 Ca, 3 Zr and 3 Nb, and corners with 6 Ca. Through its 6 N, Nb shares edges with 6 Ca and 6 Zr, and corners with 6 Ca.", "No lower state came from starting with parallel spins.", "Its Fermi level lies about 1.0 eV above a gap of about 0.6 eV, with 1 electron between them for every 12 atoms."]}, "run_times": {"relaxation_and_ground_state": ["The learned potential PET-MAD, first guess at the structure, which DFT may not use (12 atoms): 13 s on 4 vCPUs (AMD EPYC).", "r²SCAN single point, 2 runs (12 atoms): 13 s (4×4×4 k-mesh, spin-polarised) and 14 s (240 k-points, light settings) on 4 vCPUs (AMD EPYC).", "r²SCAN single point, 3 runs (12 atoms): from 8 s (240 k-points, spin-polarised, light settings) to 12 s (576 k-points) on 16 vCPUs (AMD EPYC), summing to 30 s.", "r²SCAN relaxation (12 atoms, 294 k-points, 5 steps): 14 s on 16 vCPUs (AMD EPYC).", "r²SCAN single point with band energies (12 atoms, 288 k-points, bands at 454 k-points): 21 s on 16 vCPUs (AMD EPYC).", "Together these used 20 vCPU-minutes."]}}